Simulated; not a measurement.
{"formula": "Cs3InSe3", "space_group": "C2/m", "property": "relaxed structure and formation energy", "method": {"name": "r²SCAN+rVV10", "program": "dft"}, "notes": ["A learned potential took the relaxation's first steps, and DFT finished it. No distortion of lower symmetry was looked for, except any that an order of spins or orbitals brings, so the crystal may be unstable against one.", "The hull is built from a list of measured and predicted phases of these elements, in the same method. Most of those were relaxed by a learned potential and then loosely by DFT, which in a few left the potential's cell as it was.", "A label such as Cs1 counts that element's sites, in the structure's order.", "The formation energy is relative to bcc Cs, fcc In and trigonal Se.", "The gap in r²SCAN+rVV10 is typically 20 to 30% too narrow, by our tests."], "structure": {"cell": {"a": 9.621, "b": 14.091, "c": 8.624, "beta": 103.2}, "sites": [["Cs", "4g", 0, 0.1714, 0], ["Cs", "4h", 0, 0.2542, 0.5], ["Cs", "4i", 0.3883, 0, 0.1482], ["In", "4i", 0.1686, 0, 0.6541], ["Se", "4i", 0.107, 0, 0.338], ["Se", "8j", 0.2057, 0.3508, 0.2173]], "relaxed_in": "r²SCAN+rVV10", "before_relaxation": {"source": "a calculated one, made by putting other elements into a structure from the Materials Project or the Crystallography Open Database and relaxing it with the learned potential PET-OMat", "space_group": "C2/m", "cell": {"a": 9.834, "b": 14.869, "c": 8.627, "beta": 102.36}, "sites": [["Cs", "4g", 0, 0.1791, 0], ["Cs", "4h", 0, 0.2445, 0.5], ["Cs", "4i", 0.3903, 0, 0.1528], ["In", "4i", 0.1707, 0, 0.6499], ["Se", "4i", 0.0994, 0, 0.3298], ["Se", "8j", 0.2041, 0.3562, 0.2241]]}}, "values": {"formation_energy_eV_per_atom": -1.296, "energy_above_hull_meV_per_atom": 0, "cohesive_energy_eV_per_atom": 3.17, "band_gap_eV": 2.45, "gap_is_direct": true, "least_direct_gap_eV": 2.45, "density_g_per_cm3": 4.38, "volume_Å3_per_atom": 40.65, "magnetic_order": "none", "dimensions_of_bonding": 3, "is_polar": false, "nearest_neighbours_Å": {"In–Se": 2.55, "Cs–Se": 3.47}, "neighbours": {"Cs1": "6 Se (2 at 3.48, 2 at 3.74 and 2 at 3.75 Å)", "Cs2": "6 Se (2 at 3.61, 2 at 3.73 and 2 at 4.06 Å) and 2 In at 4.03 Å", "Cs3": "5 Se (1 at 3.47, 2 at 3.64 and 2 at 3.72 Å) and 1 Cs at 3.70 Å", "In": "4 Se (2 at 2.55, 1 at 2.65 and 1 at 2.67 Å) [InSe₄ tetrahedron, angles 92 to 115°]", "Se1": "2 In at 2.65 and 2.67 Å (88° apart) and 5 Cs (1 at 3.47, 2 at 3.74 and 2 at 4.06 Å)", "Se2": "1 In at 2.55 Å and 6 Cs at 3.48 to 3.75 Å"}, "shortest_distances_of_other_pairs_Å": {"In–In": 3.69}, "lowest_mixture_of_other_formulas": [{"formula": "Cs4In2Se5", "space_group": "P-1", "share_of_atoms": 0.786, "formation_energy_eV_per_atom": -1.234, "structure_is_by_analogy": true}, {"formula": "Cs2Se", "space_group": "Pnma", "share_of_atoms": 0.214, "formation_energy_eV_per_atom": -1.319, "structure_is_from": "the Materials Project"}], "energy_above_that_mixture_meV_per_atom": -44}, "notes_on_the_results": {"notes": ["Through its 4 Se, In shares an edge with 1 In. That count leaves out Cs.", "Another structure of this formula, one built by analogy with a form of Cs₃GaSe₃, in space group P2_1/c, lies 5 meV per atom below the crystal, which counts as a tie, and its volume is about 4% smaller.", "The relaxed crystal is itself among the listed phases, one from OQMD.", "No moments survive from a start with parallel spins.", "The band gap is direct, at Γ."], "on_the_method": {"known_error": "On compounds with a large volume per atom in our tests, it missed measured formation enthalpies by 0.06 eV per atom and volumes by 1.7% on average. Its competing phases and elements may have used any of our builds. Put on one zero, their energies agreed within 0.13 meV per atom in nine of ten, but about one magnetic run in fifty ended in another state."}}, "run_times": {"relaxation_and_ground_state": ["The learned potential PET-MAD, first guess at the structure, which DFT may not use (14 atoms): 13 s on 4 vCPUs (AMD EPYC).", "r²SCAN+rVV10 single point (14 atoms, 16 k-points, spin-polarised): 16 s on 4 vCPUs (Intel Xeon 6975P-C).", "r²SCAN+rVV10 relaxation (14 atoms, 16 k-points, 7 steps): 32 s on 4 vCPUs (Intel Xeon Platinum 8488C).", "r²SCAN+rVV10 relaxation (14 atoms, 84 k-points, 2 steps): 4 s on one H100 GPU.", "r²SCAN+rVV10 single point with band energies, 2 runs (14 atoms, 16 k-points): 7 s (bands at 10 k-points) and 10 s (bands at 51 k-points) on 16 vCPUs.", "Together these used 8.6 vCPU-minutes and 4 s of an H100."]}}